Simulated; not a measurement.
{"material": "amorphous C₈₆Si₁₄ at 2.737 g/cm³", "nominal_atomic_percent": {"C": 86.0, "Si": 14.0}, "how_its_cells_were_made": "Learned potentials (NEPs) cooled 6 melts of about 100 atoms (starting temperature 4300 to 4800 K) at 39 to 660 K/ps, at the stated density. Of several coolings of each, the amorphous one of lowest energy was annealed by the learned potential PET-MAD. The amorphous ones were 4 from NEP89. VASP, in r²SCAN+rVV10 without spin, then relaxed each glass's atoms at 0 K. Springs hindered gas molecules from forming while it was hot. The density is an input. So fast a quench leaves far more dangling bonds than a real film has, and the composition may really crystallise or unmix.", "cells": 4, "density": {"method": "It's an input.", "g_per_cm3": 2.74}, "pressure": {"method": "The static pressure at that density, in r²SCAN+rVV10 by our DFT code.", "known_error": "It was within 1.5 GPa of VASP's in 19 films. It depends on the quench, and isn't a prediction of a deposited film's stress.", "gpa": 7.3}, "thermal_conductivity": {"method": "Calculated by the harmonic theory of Allen and Feldman, in r²SCAN+rVV10 without spin, by our plane-wave PAW DFT code. That relaxed each cell's atoms again at its volume, to 0.003 eV/Å, and found its force constants by perturbation theory, at 500 eV and the k-point (¼, ¼, ¼). They were interpolated to 4×4×4 wavevectors. The long-ranged forces of the Born charges are left out in every cell, where the filled and empty levels at that k-point, which may be a defect's, lie within 0.5 eV, and the levels there are smeared by 0.05 eV. A mode's diffusivity sums its couplings to the others by the heat flux, and we gave that sum's delta function a Gaussian's standard deviation of 2.4 meV, which is four spacings of the lower half of the modes. The modes have Bose–Einstein statistics, and the structure is frozen at every temperature. Anharmonicity, the long free paths of sound waves, any electrons' heat and a film's interfaces are left out.", "known_error": "It failed its check, and can read far too low. For 17 films of silicon nitride, silicon and carbon at room temperature, it gave a median 0.7 of the measured value, and 0.4 to 1.0 for eight in ten. It told them apart no better than one constant does. Hydrogenated silicon came out at a third of the measured value, and a bulk diamond-like carbon at under a tenth. Three carbon films read 0.8 to 1.5 at room temperature, and 0.4 to 0.9 at 100 K.", "numerical_tests": "In tests on ten networks' cells, more k-points moved the value at 300 K by 1% or less, and the Born charges' forces by up to 3%. Twice the atoms raised silicon's by 11%. VASP's force constants, with our own sum, agreed within about 1% in one cell.", "cautions": ["Some of these results are doubtful; see the notes after them."], "at_300_k_w_per_m_k": 1.48, "its_standard_error_over_the_cells": 0.01, "by_cell_at_300_k_w_per_m_k": {"1": 1.45, "2": 1.48, "3": 1.48, "4": 1.51}, "thermal_diffusivity_at_300_k_mm2_per_s": 0.736, "by_temperature_w_per_m_k": {"100 K": 0.444, "150 K": 0.763, "200 K": 1.05, "250 K": 1.29, "300 K": 1.48, "400 K": 1.76, "500 K": 1.94, "600 K": 2.06}, "notes_on_the_results": {"cautions": ["In cell 1, some interpolated modes away from Γ are imaginary, and are left out.", "In every cell, halving or doubling the Gaussian changes the value at 100 K by 15 to 25%."]}}, "minimum_thermal_conductivity": {"method": "Cahill and Pohl's formula, for comparison, with the speeds of sound from Voigt's averages of VASP's r²SCAN+rVV10 elastic constants. For those a learned potential proposed how the ions follow a strain.", "known_error": "For 17 films, the value at 300 K was a median 0.75 of the measured one, and 0.55 to 1.5 for eight in ten. It told them apart no better than one constant does.", "longitudinal_and_transverse_speeds_km_per_s": [11.9, 6.8], "at_300_k_w_per_m_k": 1.8, "at_high_temperature_w_per_m_k": 3.4}, "thermodynamics": {"method": "Our harmonic sums over the same r²SCAN+rVV10 modes of our DFT code, at constant volume.", "known_error": "They weren't checked against measurements. They leave out anharmonicity, expansion, the glass transition and the configurational entropy.", "heat_capacity_j_per_g_k": {"100 K": 0.138, "150 K": 0.288, "200 K": 0.446, "250 K": 0.597, "300 K": 0.736, "400 K": 0.967, "500 K": 1.14, "600 K": 1.27}, "vibrational_entropy_at_300_k_j_per_k_and_mole_of_atoms": 6.92, "zero_point_energy_mev_per_atom": 149.0}, "vibrations": {"method": "Our sums over the same harmonic r²SCAN+rVV10 modes and Allen–Feldman diffusivities of our DFT code, with the cells pooled. A participation ratio is 1 where all atoms share a mode's energy equally.", "known_error": "They weren't checked against measurements. In four cells of various glasses, VASP's wavenumbers agreed within about 5 cm⁻¹ (root mean square). So small a cell describes the lowest band poorly, and overstates a localised mode's participation ratio.", "columns": ["per cent of the modes", "their mean diffusivity in mm²/s", "per cent of the conductivity at 300 K", "their mean participation ratio at Γ"], "by_wavenumber_per_cm": {"0 to 100": [0.5, 3.794, 6.0, 0.04], "100 to 200": [3.8, 1.307, 15.2, 0.29], "200 to 300": [6.8, 0.965, 18.9, 0.34], "300 to 400": [8.8, 0.759, 17.2, 0.35], "400 to 500": [9.1, 0.664, 13.4, 0.39], "500 to 600": [8.8, 0.617, 10.1, 0.45], "600 to 700": [8.8, 0.577, 7.7, 0.46], "700 to 800": [9.3, 0.462, 5.2, 0.42], "800 to 900": [6.7, 0.452, 2.9, 0.31], "900 to 1000": [5.9, 0.379, 1.6, 0.27], "1000 to 1100": [5.1, 0.309, 0.9, 0.26], "1100 to 1200": [5.1, 0.222, 0.5, 0.25], "1200 to 1300": [4.9, 0.144, 0.2, 0.21], "1300 to 1400": [4.5, 0.083, 0.1, 0.15], "1400 to 1500": [5.3, 0.068, 0.1, 0.14], "1500 to 1600": [4.4, 0.04, 0.0, 0.09], "1600 to 1700": [1.7, 0.023, 0.0, 0.06], "1700 to 1800": [0.3, 0.004, 0.0, 0.05], "1800 to 1900": [0.1, 0.0, 0.0, 0.02]}}, "notes_on_the_results": {"remarks": ["2 of the 6 melts ended with crystallites or stacked layers, and are left out."]}, "run_times": ["r²SCAN+rVV10 relaxation, perturbation theory and Allen–Feldman sums in our DFT code, 4 runs (100 atoms): 306 to 372 s each on 16 vCPUs (AMD EPYC)."]}